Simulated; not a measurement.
{"material": "amorphous SiO₂/largely crystalline HfO₂ with an oxide layer of 75% Sr and 25% Ba", "family": "dipole layers between amorphous silica and largely crystalline hafnia", "design": {"dopant": "Ba", "codopant": "Sr", "share": 75}, "added_cations_1e14_per_cm2": {"Ba": 1.81, "Sr": 5.44}, "method": "Learned potentials made this structure. NEP89 quenched the two films, and PET-MAD relaxed them, and then, with every mass set to 25 u, melted the middle of the stack at 5000 K, held it at 3200 K for 4.5 ps, cooled it to 1400 K in 9 ps and then to 100 K, and relaxed it. r²SCAN at 500 eV (PAW, Γ point, dipole correction) then relaxed it for up to 12 steps, towards 0.12 eV/Å. Atoms tagged 0 stayed where the potentials put them, and those tagged 2 moved as one body. The undoped stacks' and crystalline oxides' values were calculated beforehand in the DFT code, with the same PAW files. A threshold shift is the vacuum step of a blank, which is the same stack with a layer of HfO₂, less this stack's.", "check_against_measurements": "This method missed its check: for six elements, differences between mean shifts were 0.32 V off, where 0.25 was allowed and predicting no change gives 0.44. That supports a large change's direction, and not its size. The other quantities are unchecked. No measured shift was compared for Ba. Measured with Sr alone, in other stacks: the most negative of five caps of unknown dose (Kirsch et al., Applied Physics Letters, 2008), whose shifts were 0.25 to 0.6 V in size (Sivasubramani et al., VLSI Symposium 2007).", "limits": "There is no silicon channel, gate metal or fixed charge, and the layer was put at the interface by hand. The potentials have no explicit long-range electrostatics. PET-MAD's energies favour large dipoles more than r²SCAN's do, so it probably exaggerates differences between layers. The slab's free faces can set its gap. The melt's height is fixed by an assumed volume for each oxide, which the added thickness mostly repeats.", "note": "This is one small glass. Its step scatters from glass to glass by 0.6 to 1.2 V, depending on the layer, so only the mean of many is a prediction. A state's shares are as the DFT code divides it among the atoms, and another division would give other shares.", "zero_of_the_shifts": "The blank only adds HfO₂ to HfO₂, which should shift nothing, yet its vacuum step lies 0.26 ± 0.05 V from that of the stack with no layer, for an unknown cause. So the zero of these shifts is unsure by about that much, and those from the blank were mostly more negative than the measured ones.", "threshold_shift_of_all_cells_V": {"mean": -1.08, "standard_error": 0.088, "cells": 127, "mean_from_the_stack_with_no_layer": -0.823}, "r2SCAN": {"vacuum_step_hafnia_less_silica_eV": -0.19, "slab_gap_eV": 4.113, "highest_filled_state_shares": {"O": 0.95, "Si": 0.0, "Hf": 0.05, "Sr": 0.0, "Ba": 0.0}, "lowest_empty_state_shares": {"O": 0.41, "Si": 0.01, "Hf": 0.55, "Sr": 0.03, "Ba": 0.0}, "threshold_shift_V": -1.335, "largest_force_left_eV_per_angstrom": 0.113, "dopants": {"Ba": {"effective_coordination_number": 5.1, "oxygen_bond_angstrom": 2.71, "share_of_its_oxygens_on_Si": 0.89, "share_of_its_oxygens_on_Hf": 0.33}, "Sr": {"effective_coordination_number": 4.82, "oxygen_bond_angstrom": 2.496, "share_of_its_oxygens_on_Si": 0.52, "share_of_its_oxygens_on_Hf": 0.6}}, "Si_O_Si_bridges": 40, "oxygens_on_one_Si": 16, "O_O_bonds": 0}, "structure_from_the_learned_potentials": {"cell_angstrom": [10.5, 10.5, 29.0], "elements": "O Si Si O O O Si O O O O Si O Si Si O Si Si O O O Si Si O O O O O O O O O Si O O O Si Si O O O Si O O O O Si O Si O Si O O O O Si O O Si Si O O Si Si O O Si O Si O O O Hf O O Hf O O Hf O O O Hf Hf Hf O O Hf O O Hf O O Hf O O O Hf O O O O O O Hf Hf O O O O O O O O O O O Hf Hf O O O O O O Hf Hf O O Hf O O Hf Hf Hf O O O O Hf O Hf Hf Hf O O Sr Ba O O O O Sr Sr Sr Ba Sr O Sr O", "tags": "1101111001111010111110111011011110010100000000110000011001111100100100001221221122211221221112221111111221112112122212211121221222112222211112211111111111111111", "positions_angstrom": [[1.447, 2.064, 12.274], [1.645, 8.04, 9.303], [0.545, 3.571, 8.709], [10.352, 2.574, 14.251], [0.017, 4.695, 9.775], [8.065, 1.566, 15.042], [1.448, 2.685, 13.79], [4.433, 6.752, 5.122], [5.133, 9.379, 5.618], [9.604, 9.852, 10.724], [4.901, 5.565, 9.383], [7.266, 2.514, 10.514], [9.321, 0.405, 13.11], [8.955, 9.348, 6.759], [5.292, 6.346, 14.153], [5.259, 4.156, 5.178], [9.904, 6.06, 10.397], [9.172, 9.495, 12.306], [3.954, 9.819, 12.506], [5.984, 1.563, 10.071], [7.262, 2.853, 12.066], [8.358, 6.497, 8.012], [3.543, 9.983, 11.0], [8.737, 8.387, 15.365], [1.308, 2.467, 9.562], [4.256, 7.725, 7.559], [8.596, 6.584, 9.58], [9.399, 5.848, 11.859], [6.817, 6.023, 7.936], [3.19, 3.63, 11.133], [7.663, 8.946, 12.323], [2.379, 1.829, 14.817], [5.875, 0.106, 9.331], [9.848, 2.943, 7.735], [9.446, 10.3, 7.973], [10.177, 8.458, 13.106], [4.066, 5.213, 5.556], [2.291, 2.337, 10.889], [5.896, 3.523, 7.588], [5.955, 1.586, 5.663], [10.474, 4.151, 5.445], [6.244, 3.152, 6.042], [1.408, 8.662, 7.796], [2.59, 8.597, 5.555], [10.284, 9.016, 5.833], [8.441, 7.936, 7.332], [10.051, 7.77, 14.621], [8.551, 1.665, 9.884], [6.064, 0.06, 6.276], [7.864, 3.404, 5.856], [1.165, 8.214, 6.262], [2.559, 4.74, 5.108], [1.379, 4.453, 7.612], [7.332, 9.892, 9.388], [3.129, 0.993, 10.575], [1.242, 4.994, 6.06], [0.971, 6.608, 6.091], [2.572, 6.672, 9.201], [9.534, 1.156, 14.519], [8.81, 0.081, 9.494], [4.849, 9.612, 10.058], [7.045, 4.027, 9.794], [9.262, 3.897, 6.52], [3.867, 6.323, 8.349], [2.347, 8.999, 10.377], [5.434, 0.229, 7.776], [4.122, 8.143, 5.961], [0.419, 7.319, 10.101], [6.134, 4.733, 8.65], [9.126, 5.378, 7.162], [7.634, 10.082, 6.119], [3.843, 5.244, 7.155], [4.798, 4.616, 17.02], [5.539, 7.669, 22.075], [5.538, 10.392, 21.881], [0.988, 9.751, 16.793], [9.038, 7.669, 22.073], [7.29, 5.183, 23.836], [9.229, 5.982, 19.53], [8.253, 1.474, 18.001], [9.041, 10.392, 21.882], [0.288, 2.742, 23.886], [9.038, 3.89, 23.463], [8.849, 0.273, 19.439], [3.508, 1.412, 16.41], [3.788, 5.183, 23.836], [9.036, 2.418, 22.073], [4.707, 8.492, 16.789], [3.788, 7.991, 23.888], [7.288, 2.741, 23.892], [6.77, 1.446, 16.587], [6.356, 3.434, 16.889], [7.187, 1.216, 20.303], [9.04, 9.139, 23.465], [0.289, 7.991, 23.888], [0.289, 10.434, 23.839], [6.446, 9.764, 16.455], [2.13, 6.863, 19.093], [5.2, 1.13, 17.996], [4.517, 5.245, 15.11], [3.615, 6.843, 17.426], [6.3, 7.286, 17.52], [0.885, 8.194, 15.559], [0.287, 5.184, 23.836], [2.039, 3.889, 23.463], [8.037, 8.477, 17.238], [3.722, 6.675, 20.259], [5.137, 1.448, 15.248], [7.288, 10.432, 23.838], [3.749, 0.892, 20.221], [3.186, 9.827, 16.395], [9.04, 5.143, 21.879], [3.322, 3.342, 17.111], [2.039, 10.392, 21.881], [5.539, 5.143, 21.88], [5.539, 2.418, 22.076], [7.385, 9.392, 19.163], [5.539, 3.89, 23.463], [7.288, 6.554, 22.363], [7.337, 6.447, 20.214], [0.286, 0.998, 20.128], [0.426, 6.725, 20.255], [2.039, 2.418, 22.074], [9.744, 9.633, 17.948], [3.789, 2.742, 23.889], [3.788, 1.303, 22.364], [5.562, 6.919, 19.402], [7.289, 7.991, 23.89], [2.038, 5.143, 21.88], [2.039, 9.139, 23.464], [9.273, 4.128, 19.119], [4.727, 8.87, 18.952], [0.288, 6.553, 22.362], [5.539, 9.14, 23.465], [0.287, 1.303, 22.363], [2.038, 7.67, 22.072], [3.788, 10.433, 23.84], [4.612, 6.338, 12.682], [1.868, 0.956, 17.909], [2.023, 0.029, 19.728], [1.742, 8.838, 18.698], [7.288, 1.304, 22.365], [3.788, 6.554, 22.362], [5.58, 0.042, 19.633], [10.198, 6.182, 14.581], [1.907, 4.213, 13.832], [5.954, 9.868, 13.809], [2.267, 5.947, 11.954], [5.298, 5.044, 18.868], [6.804, 5.87, 13.867], [9.016, 6.896, 17.851], [1.352, 5.424, 18.078], [6.884, 6.808, 11.528], [8.746, 4.47, 13.695], [1.796, 5.782, 15.745], [4.854, 3.205, 13.108], [7.012, 3.471, 19.441], [5.072, 7.792, 14.911], [0.916, 3.2, 18.689], [10.47, 0.383, 15.573]]}, "structure_after_r2SCAN": {"cell_angstrom": [10.5, 10.5, 29.0], "elements": "O Si Si O O O Si O O O O Si O Si Si O Si Si O O O Si Si O O O O O O O O O Si O O O Si Si O O O Si O O O O Si O Si O Si O O O O Si O O Si Si O O Si Si O O Si O Si O O O Hf O O Hf O O Hf O O O Hf Hf Hf O O Hf O O Hf O O Hf O O O Hf O O O O O O Hf Hf O O O O O O O O O O O Hf Hf O O O O O O Hf Hf O O Hf O O Hf Hf Hf O O O O Hf O Hf Hf Hf O O Sr Ba O O O O Sr Sr Sr Ba Sr O Sr O", "tags": "1101111001111010111110111011011110010100000000110000011001111100100100001221221122211221221112221111111221112112122212211121221222112222211112211111111111111111", "positions_angstrom": [[1.465, 2.01, 12.191], [1.636, 8.031, 9.301], [0.545, 3.571, 8.709], [10.339, 2.531, 14.138], [0.033, 4.685, 9.785], [8.046, 1.538, 14.922], [1.438, 2.628, 13.702], [4.433, 6.752, 5.122], [5.133, 9.379, 5.618], [9.629, 9.813, 10.663], [4.904, 5.567, 9.379], [7.275, 2.508, 10.502], [9.307, 0.363, 13.01], [8.955, 9.348, 6.759], [5.262, 6.322, 14.044], [5.259, 4.156, 5.178], [9.901, 6.044, 10.405], [9.186, 9.442, 12.231], [3.915, 9.845, 12.496], [5.991, 1.558, 10.064], [7.26, 2.84, 12.053], [8.358, 6.497, 8.012], [3.545, 9.975, 10.978], [8.734, 8.334, 15.242], [1.302, 2.435, 9.514], [4.256, 7.725, 7.559], [8.615, 6.581, 9.57], [9.349, 5.804, 11.842], [6.817, 6.023, 7.936], [3.196, 3.605, 11.044], [7.68, 8.891, 12.233], [2.352, 1.768, 14.73], [5.877, 0.101, 9.329], [9.848, 2.943, 7.735], [9.446, 10.3, 7.973], [10.204, 8.415, 13.014], [4.066, 5.213, 5.556], [2.305, 2.306, 10.816], [5.896, 3.523, 7.588], [5.955, 1.586, 5.663], [10.474, 4.151, 5.445], [6.244, 3.152, 6.042], [1.408, 8.662, 7.796], [2.59, 8.597, 5.555], [10.284, 9.016, 5.833], [8.441, 7.936, 7.332], [10.06, 7.722, 14.523], [8.558, 1.66, 9.88], [6.064, 0.06, 6.276], [7.864, 3.404, 5.856], [1.165, 8.214, 6.262], [2.559, 4.74, 5.108], [1.379, 4.453, 7.612], [7.336, 9.898, 9.369], [3.153, 0.972, 10.491], [1.242, 4.994, 6.06], [0.971, 6.608, 6.091], [2.56, 6.662, 9.18], [9.516, 1.122, 14.411], [8.814, 0.079, 9.481], [4.873, 9.596, 10.071], [7.058, 4.021, 9.78], [9.262, 3.897, 6.52], [3.867, 6.323, 8.349], [2.359, 8.986, 10.357], [5.434, 0.229, 7.776], [4.122, 8.143, 5.961], [0.426, 7.296, 10.113], [6.134, 4.733, 8.65], [9.126, 5.378, 7.162], [7.634, 10.082, 6.119], [3.843, 5.244, 7.155], [4.784, 4.582, 16.886], [5.514, 7.594, 21.926], [5.513, 10.317, 21.732], [0.967, 9.714, 16.675], [9.014, 7.593, 21.924], [7.266, 5.107, 23.687], [9.211, 5.912, 19.392], [8.222, 1.417, 17.869], [9.016, 10.316, 21.733], [0.263, 2.666, 23.737], [9.014, 3.814, 23.314], [8.832, 0.211, 19.301], [3.507, 1.354, 16.306], [3.763, 5.108, 23.687], [9.012, 2.343, 21.924], [4.688, 8.453, 16.67], [3.763, 7.916, 23.739], [7.263, 2.666, 23.742], [6.754, 1.405, 16.461], [6.344, 3.398, 16.732], [7.161, 1.156, 20.154], [9.015, 9.063, 23.316], [0.264, 7.915, 23.739], [0.265, 10.358, 23.69], [6.438, 9.718, 16.33], [2.109, 6.82, 18.961], [5.175, 1.077, 17.859], [4.468, 5.214, 14.974], [3.618, 6.787, 17.296], [6.28, 7.237, 17.396], [0.892, 8.146, 15.456], [0.263, 5.108, 23.687], [2.014, 3.813, 23.314], [8.019, 8.411, 17.118], [3.699, 6.607, 20.112], [5.12, 1.394, 15.116], [7.264, 10.356, 23.689], [3.728, 0.839, 20.078], [3.173, 9.779, 16.274], [9.016, 5.067, 21.73], [3.332, 3.297, 16.979], [2.015, 10.316, 21.732], [5.514, 5.068, 21.731], [5.514, 2.342, 21.927], [7.371, 9.328, 19.034], [5.514, 3.814, 23.314], [7.263, 6.478, 22.214], [7.322, 6.367, 20.064], [0.264, 0.934, 19.994], [0.4, 6.673, 20.108], [2.014, 2.342, 21.924], [9.722, 9.575, 17.82], [3.764, 2.666, 23.74], [3.764, 1.227, 22.215], [5.544, 6.855, 19.27], [7.264, 7.915, 23.741], [2.013, 5.067, 21.731], [2.014, 9.063, 23.315], [9.286, 4.062, 18.974], [4.709, 8.815, 18.827], [0.263, 6.478, 22.213], [5.515, 9.064, 23.316], [0.262, 1.227, 22.214], [2.014, 7.594, 21.923], [3.764, 10.357, 23.69], [4.609, 6.341, 12.564], [1.857, 0.908, 17.783], [2.006, -0.025, 19.597], [1.719, 8.791, 18.571], [7.263, 1.228, 22.216], [3.763, 6.478, 22.213], [5.56, -0.014, 19.504], [10.211, 6.134, 14.483], [1.908, 4.153, 13.738], [5.976, 9.842, 13.713], [2.266, 5.895, 11.902], [5.288, 4.983, 18.732], [6.773, 5.833, 13.793], [8.994, 6.825, 17.712], [1.363, 5.369, 17.953], [6.874, 6.766, 11.469], [8.698, 4.426, 13.699], [1.793, 5.717, 15.638], [4.828, 3.154, 13.047], [7.007, 3.419, 19.303], [5.058, 7.764, 14.797], [0.977, 3.169, 18.649], [10.431, 0.331, 15.46]]}, "run_times": ["melt and quench of 2 cells with the learned potential PET-MAD, 64 runs (160 atoms): 2,636 to 7,212 s each on 4 vCPUs (AMD EPYC, Intel Xeon).", "r²SCAN relaxation, 127 runs (160 atoms): 93 to 1,221 s each on 16 vCPUs (AMD EPYC, Intel Xeon).", "HSE06 single point, 4 runs (160 atoms): 686 to 1,504 s each on 16 vCPUs (AMD EPYC, Intel Xeon)."]}